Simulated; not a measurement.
{"formula": "KLu(SeO4)2", "space_group": "R-3", "property": "Bader charges", "method": {"name": "r²SCAN, with Bader's analysis of the density", "program": "our DFT code", "known_error": "In our tests on over 100 crystals, our DFT code's and VASP's mean charges of an element differed by 0.01 e in the median, and by about 0.3 e at most, in perchlorates, where our DFT code's match a calculation with all the electrons."}, "notes": ["Sites are numbered by element in the order of the structure's list, and are given only where an element's atoms differ by 0.05 e or more.", "A Bader charge is not an oxidation state: in a salt it's usually smaller, and in an alloy it also counts how the atoms share the space.", "Our own script averages the atoms' charges, and gives any maximum of the density on a bond between two like atoms of a non-metal or metalloid to those atoms.", "The remaining notes are on the crystal's structure and ground state.", "The gap in r²SCAN is typically 20 to 30% too narrow, by our tests."], "caution": "The crystal's structure or ground state is in some doubt; see the notes after the results.", "structure": {"cell": {"a": 5.22, "c": 23.425}, "sites": [["K", "3a", 0, 0, 0], ["Lu", "3b", 0, 0, 0.5], ["Se", "6c", 0, 0, 0.2471], ["O", "6c", 0, 0, 0.316], ["O", "18f", 0.0283, 0.3784, 0.8891]], "relaxed_in": "r²SCAN", "starting_structure": "a calculated one, made by putting other elements into a structure from the Materials Project or the Crystallography Open Database and relaxing it with the learned potential PET-OMat"}, "values": {"mean_charges_e": {"K": 0.91, "Lu": 2.33, "Se": 3.0, "O": -1.15}, "charges_of_unlike_sites_e": {"O1": -1.08, "O2": -1.18}, "mean_basin_volumes_Å3": {"K": 20.8, "Lu": 12.0, "Se": 8.3, "O": 16.9}}, "ground_state": {"method": "r²SCAN", "program": "our DFT code", "energy_above_hull_meV_per_atom": 5, "magnetic_order": "none"}, "notes_on_the_results": {"notes": ["The remaining notes are on the crystal's structure and ground state.", "The crystal lies 5 meV per atom above another structure of this formula, one built by analogy with a form of KCeS₂O₈, in space group P-1."]}, "run_times": {"this_property": ["Our DFT code, r²SCAN single point with Bader charges (12 atoms, 196 k-points): 29 s on 4 vCPUs (Intel Xeon)."]}}